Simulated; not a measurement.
{"formula": "Tl2PbSiTe4", "space_group": "I-42m", "property": "effective masses", "method": {"name": "r²SCAN+rVV10 without spin–orbit coupling or phonons, as the bare bands' conductivity masses, averaged over each edge's carriers at 300 K", "program": "The DFT code and BoltzTraP2 26.3.1"}, "notes": ["A carrier's mass is the harmonic mean over directions.", "The distance to the next band is the least at one k-point, among the states within 0.1 eV of the edge.", "Spin–orbit coupling on its heavy atoms can change the masses markedly.", "Coordinates of k are in the reciprocal axes of the conventional cell.", "The remaining notes are on the crystal's structure and ground state.", "The ground state's two gaps alone don't show whether spin–orbit coupling has inverted the bands.", "Without spin–orbit coupling, the gap in r²SCAN+rVV10 of a compound of Pb, Bi or Po can be far wider than the real one, as it is in PbTe and Bi₂Te₃.", "With spin–orbit coupling a gap in r²SCAN+rVV10 is usually too narrow, unless the bands are inverted, so it needn't be nearer the real one than the gap without."], "caution": "Some of these results are doubtful; see the notes after them.", "values": {"electron_mass_mₑ": 0.52, "electron_masses_by_direction_mₑ": {"in the ab plane": 0.73, "along c": 0.33}, "electron_density_of_states_mass_mₑ": 1.4, "effective_density_of_conduction_states_at_300_K_per_cm3": 4.2e+19, "conduction_bottom_at": "near k = (0, 0, 0.75)", "distance_to_the_next_conduction_band_eV": 0.21, "hole_mass_mₑ": 0.72, "hole_masses_by_direction_mₑ": {"in the ab plane": 1.0, "along c": 0.45}, "hole_density_of_states_mass_mₑ": 1.3, "effective_density_of_valence_states_at_300_K_per_cm3": 3.8e+19, "valence_top_at": "near k = (0, 0, 0.18)", "distance_to_the_next_valence_band_eV": 0.07}, "structure": {"cell": {"a": 8.335, "c": 7.618}, "sites": [["Tl", "4c", 0, 0.5, 0], ["Pb", "2a", 0, 0, 0], ["Si", "2b", 0, 0, 0.5], ["Te", "8i", 0.1762, 0.1762, 0.3067]], "relaxed_in": "r²SCAN+rVV10", "starting_structure": "a calculated one, made by putting other elements into a structure from the Materials Project or the Crystallography Open Database and relaxing it with the learned potential PET-OMat"}, "ground_state": {"method": "r²SCAN+rVV10", "program": "dft", "energy_above_hull_meV_per_atom": 23, "magnetic_order": "none"}, "notes_on_the_results": {"notes": ["Spin–orbit coupling may invert these bands, which would make these masses false."], "on_the_method": {"known_error": "Spin–orbit coupling takes much of this crystal's gap, so these masses can be far off, which our tests don't cover."}}, "run_times": {"this_property": ["r²SCAN+rVV10 single point with band energies, 2 runs (8 atoms, 5×5×5 k-mesh): 10 s (bands at 2 k-points) and 17 s (bands at 27 k-points) on 4 vCPUs (Intel Xeon).", "r²SCAN+rVV10 single point with band energies, 5 runs (8 atoms, 5×5×5 k-mesh): from 13 s (bands at 260 k-points) to 22 s (bands at 243 k-points) on 16 vCPUs (Intel Xeon), summing to 94 s.", "BoltzTraP2, band interpolation and Boltzmann transport (8 atoms, 5 bands, 653 irreducible k-points): 9 s on 4 vCPUs (AMD EPYC).", "Together these used 27 vCPU-minutes."]}}